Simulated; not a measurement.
{"series": "on α-cristobalite SiO₂(101) with 4.9 single silanols per nm²: first a precursor of In binds at O–H and loses Me as CH₄; and in this step O₃ enters the grafted atom's bond to Me", "what_changes": "the rest of the precursor", "about": "These values are gathered from the members' own records, and the series may have further members that aren't given here. A pair of members is compared in the methods that have both. The methods disagree on it if two put it in opposite orders, each by more than any stated margin, and it's otherwise too close to tell if one is within that margin. Signs are counted likewise. A percentage is null where the mean size is within the margin. Agreement between methods doesn't show that they're right.", "quantities": [{"quantity": "the adsorption energy, in eV", "methods_and_checks": [{"for": ["InMe₂(dmp)"], "about": "Plane-wave PAW DFT on slabs in the DFT code, with no zero-point terms. A learned potential proposed the structures, r²SCAN+rVV10 converged them, and any other method is a single point on those. This sort of step hasn't been checked against measurements. Where 17 of our saddles' energies from the gas were set against experiments, mostly for small molecules on silicon and metals, r²SCAN+rVV10 was off by 0.38 eV on average (70% of their mean size), and too low in 16. On the same structures the error was 0.30 eV (55%) in rev-vdW-DF2, 0.28 eV (51%) in RPBE. RPBE has no dispersion term, so can put a state that dispersion binds, as it does a large adsorbed molecule, far too high. The methods' agreement is therefore also counted without it."}, {"for": ["InMe₃"], "about": "Plane-wave PAW DFT on slabs in the DFT code, with no zero-point terms. A learned potential proposed the structures, r²SCAN+rVV10 converged them, and any other method is a single point on those. This sort of step hasn't been checked against measurements. Where 17 of our saddles' energies from the gas were set against experiments, mostly for small molecules on silicon and metals, r²SCAN+rVV10 was off by 0.38 eV on average (70% of their mean size), and too low in 16. On the same structures the error was 0.30 eV (55%) in rev-vdW-DF2, 0.28 eV (51%) in RPBE. RPBE has no dispersion term, so can put a state that dispersion binds, as it does a large adsorbed molecule, far too high. The methods' agreement is therefore also counted without it. A value “on a cluster” is a hybrid's on the slab, corrected to the named method on a cluster that is cut from it, and so isn't independent of that hybrid's."}], "members": [{"member": "InMe₂(dmp)", "note": "Its own record lists a doubt. In its adsorbed state the surface is already a radical, so the gas has begun to react.", "r²SCAN+rVV10": -0.81, "HSE06-D3(BJ)": -0.4, "rev-vdW-DF2": -0.39, "RPBE": 0.17, "ωB97M-V": -0.39}, {"member": "InMe₃", "note": "Its own record lists a doubt. In its adsorbed state the surface is already a radical, so the gas has begun to react.", "r²SCAN+rVV10": -0.63, "HSE06-D3(BJ)": -0.37, "rev-vdW-DF2": -0.25, "RPBE": -0.08, "ωB97M-V": -0.33}], "agreement": {"margin": 0.03, "all methods but RPBE": {"on_each_member's_sign": {"agree": 2, "disagree": 0}, "on_each_pair's_order": {"agree": 0, "disagree": 0, "too_close_to_tell": 1}}, "all methods": {"on_each_member's_sign": {"agree": 1, "disagree": 1}, "on_each_pair's_order": {"agree": 0, "disagree": 1}}, "HSE06-D3(BJ) against r²SCAN+rVV10": {"on_each_member's_sign": {"agree": 2, "disagree": 0}, "on_each_pair's_order": {"agree": 0, "disagree": 0, "too_close_to_tell": 1}, "mean_difference": 0.335, "mean_absolute_difference_as_percent_of_the_mean_size": 46.5, "mean_absolute_difference_in_changes_between_members_as_percent_of_their_mean_size": 83.3}, "rev-vdW-DF2 against r²SCAN+rVV10": {"on_each_member's_sign": {"agree": 2, "disagree": 0}, "on_each_pair's_order": {"agree": 1, "disagree": 0}, "mean_difference": 0.4, "mean_absolute_difference_as_percent_of_the_mean_size": 55.6, "mean_absolute_difference_in_changes_between_members_as_percent_of_their_mean_size": 22.2}, "ωB97M-V against r²SCAN+rVV10": {"on_each_member's_sign": {"agree": 2, "disagree": 0}, "on_each_pair's_order": {"agree": 1, "disagree": 0}, "mean_difference": 0.36, "mean_absolute_difference_as_percent_of_the_mean_size": 50.0, "mean_absolute_difference_in_changes_between_members_as_percent_of_their_mean_size": 66.7}, "RPBE against r²SCAN+rVV10": {"on_each_member's_sign": {"agree": 1, "disagree": 1}, "on_each_pair's_order": {"agree": 0, "disagree": 1}, "mean_difference": 0.765, "mean_absolute_difference_as_percent_of_the_mean_size": 106.3, "mean_absolute_difference_in_changes_between_members_as_percent_of_their_mean_size": 238.9}}}, {"quantity": "the reaction energy, in eV", "methods_and_checks": [{"for": ["InMe₂(dmp)"], "about": "Plane-wave PAW DFT on slabs in the DFT code, with no zero-point terms. A learned potential proposed the structures, r²SCAN+rVV10 converged them, and any other method is a single point on those. This sort of step hasn't been checked against measurements. Where 17 of our saddles' energies from the gas were set against experiments, mostly for small molecules on silicon and metals, r²SCAN+rVV10 was off by 0.38 eV on average (70% of their mean size), and too low in 16. On the same structures the error was 0.30 eV (55%) in rev-vdW-DF2, 0.28 eV (51%) in RPBE. RPBE has no dispersion term, so can put a state that dispersion binds, as it does a large adsorbed molecule, far too high. The methods' agreement is therefore also counted without it."}, {"for": ["InMe₃"], "about": "Plane-wave PAW DFT on slabs in the DFT code, with no zero-point terms. A learned potential proposed the structures, r²SCAN+rVV10 converged them, and any other method is a single point on those. This sort of step hasn't been checked against measurements. Where 17 of our saddles' energies from the gas were set against experiments, mostly for small molecules on silicon and metals, r²SCAN+rVV10 was off by 0.38 eV on average (70% of their mean size), and too low in 16. On the same structures the error was 0.30 eV (55%) in rev-vdW-DF2, 0.28 eV (51%) in RPBE. RPBE has no dispersion term, so can put a state that dispersion binds, as it does a large adsorbed molecule, far too high. The methods' agreement is therefore also counted without it. A value “on a cluster” is a hybrid's on the slab, corrected to the named method on a cluster that is cut from it, and so isn't independent of that hybrid's."}], "members": [{"member": "InMe₂(dmp)", "note": "Its own record lists a doubt.", "r²SCAN+rVV10": -3.19, "HSE06-D3(BJ)": -3.11, "rev-vdW-DF2": -2.88, "RPBE": -2.43, "ωB97M-V": -3.28}, {"member": "InMe₃", "note": "Its own record lists a doubt.", "r²SCAN+rVV10": -3.04, "HSE06-D3(BJ)": -2.93, "rev-vdW-DF2": -2.68, "RPBE": -2.14, "ωB97M-V": -3.18}], "agreement": {"margin": 0.03, "all methods but RPBE": {"on_each_member's_sign": {"agree": 2, "disagree": 0}, "on_each_pair's_order": {"agree": 1, "disagree": 0}}, "all methods": {"on_each_member's_sign": {"agree": 2, "disagree": 0}, "on_each_pair's_order": {"agree": 1, "disagree": 0}}, "HSE06-D3(BJ) against r²SCAN+rVV10": {"on_each_member's_sign": {"agree": 2, "disagree": 0}, "on_each_pair's_order": {"agree": 1, "disagree": 0}, "mean_difference": 0.095, "mean_absolute_difference_as_percent_of_the_mean_size": 3.0, "mean_absolute_difference_in_changes_between_members_as_percent_of_their_mean_size": 20.0}, "rev-vdW-DF2 against r²SCAN+rVV10": {"on_each_member's_sign": {"agree": 2, "disagree": 0}, "on_each_pair's_order": {"agree": 1, "disagree": 0}, "mean_difference": 0.335, "mean_absolute_difference_as_percent_of_the_mean_size": 10.8, "mean_absolute_difference_in_changes_between_members_as_percent_of_their_mean_size": 33.3}, "ωB97M-V against r²SCAN+rVV10": {"on_each_member's_sign": {"agree": 2, "disagree": 0}, "on_each_pair's_order": {"agree": 1, "disagree": 0}, "mean_difference": -0.115, "mean_absolute_difference_as_percent_of_the_mean_size": 3.7, "mean_absolute_difference_in_changes_between_members_as_percent_of_their_mean_size": 33.3}, "RPBE against r²SCAN+rVV10": {"on_each_member's_sign": {"agree": 2, "disagree": 0}, "on_each_pair's_order": {"agree": 1, "disagree": 0}, "mean_difference": 0.83, "mean_absolute_difference_as_percent_of_the_mean_size": 26.6, "mean_absolute_difference_in_changes_between_members_as_percent_of_their_mean_size": 93.3}}}]}